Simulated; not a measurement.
{"formula": "CaCu3Ga4", "space_group": "P4/mmm", "property": "electric field gradients and quadrupole couplings", "method": {"name": "r²SCAN", "program": "dft", "known_error": "In our tests on 74 crystals, 83 quadrupole couplings of various elements lay typically 10% from the measured ones, and within 25% four times in five, though small ones can be far off."}, "notes": ["The gradients are for atoms at rest. Vzz is the tensor's principal value of largest size. A coupling is the size of eQVzz/h, for the isotope's tabulated quadrupole moment Q (Stone, IAEA, INDC(NDS)-0833, 2021). A site's number counts its element's sites in the structure's order."], "caution": "Some of these results are doubtful; see the notes after them.", "structure": {"cell": {"a": 4.078, "c": 8.095}, "sites": [["Ca", "1a", 0, 0, 0], ["Cu", "1b", 0, 0, 0.5], ["Cu", "2h", 0.5, 0.5, 0.1494], ["Ga", "4i", 0, 0.5, 0.3239]], "relaxed_in": "r²SCAN", "starting_structure": "a calculated one from the Alexandria database"}, "values": {"sites": {"Ca": {"Vzz_1e21_V_per_m2": 2.24, "asymmetry": 0.0, "isotope": "43Ca", "quadrupole_coupling_size_MHz": 2.21, "highest_NQR_line_MHz": 0.474}, "Cu1": {"Vzz_1e21_V_per_m2": 1.01, "asymmetry": 0.0, "Vzz_axis": "along c", "isotope": "63Cu", "quadrupole_coupling_size_MHz": 5.35, "highest_NQR_line_MHz": 2.68}, "Cu2": {"Vzz_1e21_V_per_m2": -3.2, "asymmetry": 0.0, "Vzz_axis": "along c (towards a neighbouring Cu)", "isotope": "63Cu", "quadrupole_coupling_size_MHz": 17.0, "highest_NQR_line_MHz": 8.51}, "Ga": {"Vzz_1e21_V_per_m2": -1.96, "asymmetry": 0.78, "isotope": "69Ga", "quadrupole_coupling_size_MHz": 8.1, "highest_NQR_line_MHz": 4.45}}}, "ground_state": {"method": "r²SCAN", "program": "dft", "energy_above_hull_meV_per_atom": 75, "magnetic_order": "none"}, "notes_on_the_results": {"notes": ["By Löwdin's projections, Cu1's d orbitals hold 9.66 electrons, and dxy + dx²−y² − (dxz + dyz)/2 − dz² is −0.03, with z along the axis of Vzz; Cu2's d orbitals hold 9.72 electrons, and dxy + dx²−y² − (dxz + dyz)/2 − dz² is −0.01, with z along the axis of Vzz. These counts move charge from anions to cations, so they compare only between sites with like neighbours, and to about 0.03 electron. A positive imbalance makes Vzz more positive, but uneven p orbitals, which aren't counted, often outweigh it.", "At Ca and Ga, a coarser mesh of k-points may change the gradient by up to a quarter, or by 0.04 × 10²¹ V/m² where it is small."]}, "run_times": {"this_property": ["r²SCAN single point with electric field gradients (8 atoms, 2,744 k-points): 17 s on 16 vCPUs (AMD EPYC).", "r²SCAN single point with electric field gradients (8 atoms, 1,352 k-points): 35 s on 4 vCPUs (AMD EPYC).", "r²SCAN single point (8 atoms, 648 k-points): 28 s on 4 vCPUs (AMD EPYC).", "Together these used 8.7 vCPU-minutes."]}}